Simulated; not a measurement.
{"formula": "Mg4PdAu3", "space_group": "R-3m", "property": "orbital make-up of the electronic states", "method": {"name": "r²SCAN, with Löwdin's projections of the states", "program": "our DFT code", "known_error": "In our tests on 61 crystals, our DFT code and VASP agreed within 0.05 eV on a centre and 1 point on a share nine times in ten, but another choice of orbitals often changes a share by 10 to 60% of itself, and typically moves a centre by 0.1 eV, or by 0.3 for an early metal's d and 0.7 for a metal's p."}, "notes": ["Our DFT code projects the states on free atoms' orbitals, made orthogonal by Löwdin's method, and our own script averages over energy, so counts and shares are approximate.", "A shell's centre is the mean energy of the middle 80% of its filled states, over all its element's atoms, and its marks are the means around their 10% and 90% points. Its count includes its share of the bonds, so a formally empty shell has one too.", "Energies are from the Fermi level, and states are counted down to −12 eV. A shell may have gaps between its marks, so its centre is a mean and needn't be a level. Weight in a distant band can pull a mark far out, and the centre too.", "Densities of states are of both spins, and are converged to about 5%, except beside narrow peaks and in dips. Those at the Fermi level are averaged over about 0.1 eV, so beside a steep edge they take in its tail.", "These states are calculated without spin–orbit coupling, which would split Au 5d."], "caution": "Some of these results are doubtful; see the notes after them.", "values": {"filled_shells": {"Pd 4d": {"electrons_per_atom": 9.7, "centre_eV": -2.96, "lower_mark_eV": -4.5, "upper_mark_eV": -2.1}, "Au 5d": {"electrons_per_atom": 9.8, "centre_eV": -5.1, "lower_mark_eV": -6.0, "upper_mark_eV": -3.9}}, "states_at_the_fermi_level_per_eV_per_atom": 0.24, "mean_states_per_eV_per_atom_in_ranges_from_the_fermi_level": {"−1.5 to 0 eV": 0.3, "−0.3 to 0 eV": 0.27, "0 to 0.3 eV": 0.25, "0 to 1.5 eV": 0.26}, "shares_at_the_fermi_level_percent": {"Pd 4d": 6, "Au 5d": 6, "the rest": 88}, "states_at_the_fermi_level_per_eV_per_atom_of_its_element": {"Pd 4d": 0.12, "Au 5d": 0.04}}, "structure": {"cell": {"a": 4.578, "c": 22.526}, "sites": [["Mg", "6c", 0, 0, 0.1241], ["Mg", "6c", 0, 0, 0.3745], ["Pd", "3a", 0, 0, 0], ["Au", "3b", 0, 0, 0.5], ["Au", "6c", 0, 0, 0.2526]], "relaxed_in": "r²SCAN", "starting_structure": "a calculated one from the Alexandria database"}, "ground_state": {"method": "r²SCAN", "program": "our DFT code", "energy_above_hull_meV_per_atom": 0, "magnetic_order": "none"}, "notes_on_the_results": {"notes": ["Within 1.5 eV of the Fermi level the density of states, per eV and atom and averaged over about 0.1 eV, is highest (0.36) at the lower end of that range. Within 1.5 eV of the Fermi level it is lowest (0.22) at +1.45 eV.", "The rest of the states lies in shells that aren't named, such as most elements' outer s, or in no orbital, as between the atoms. At the Fermi level it is so large that the named shells are a poor description. Most metals' empty p shells aren't projected on, so their neighbours' counts and shares take in part of that weight."]}, "run_times": {"this_property": ["Our DFT code, r²SCAN single point with density of states (8 atoms, 9×9×9 k-mesh, 17×17×17 k-mesh for the density of states): 22 s on 16 vCPUs (AMD EPYC)."]}}